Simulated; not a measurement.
{"formula": "Na3TeCl7", "space_group": "Cm", "property": "electric field gradients and quadrupole couplings", "method": {"name": "r²SCAN+rVV10", "program": "dft", "known_error": "In our tests on 74 crystals, 83 quadrupole couplings of various elements lay typically 10% from the measured ones, and within 25% four times in five, though small ones can be far off."}, "notes": ["The gradients are for atoms at rest. Vzz is the tensor's principal value of largest size. A coupling is the size of eQVzz/h, for the isotope's tabulated quadrupole moment Q (Stone, IAEA, INDC(NDS)-0833, 2021). A site's number counts its element's sites in the structure's order.", "Spin–orbit coupling is left out, which can move the gradients at and beside Te. In our tests it moved some heavy elements' by next to nothing, and Bi's in Bi₂Se₃ by over half.", "The remaining notes are on the crystal's structure and ground state.", "The gap of a halide in r²SCAN+rVV10 is typically 25 to 35% too narrow, by our tests.", "With spin–orbit coupling a gap in r²SCAN+rVV10 is usually too narrow, so it needn't be nearer the real one than the gap without."], "caution": "The crystal's structure or ground state is in some doubt; see the notes after the results.", "structure": {"cell": {"a": 9.919, "b": 9.679, "c": 6.362, "beta": 100.92}, "sites": [["Na", "2a", 0, 0, 0], ["Na", "4b", 0.2051, 0.241, 0.539], ["Te", "2a", 0.6146, 0, -0.0309], ["Cl", "2a", 0.115, 0, 0.4075], ["Cl", "2a", 0.4753, 0, 0.2442], ["Cl", "2a", 0.7759, 0, 0.6755], ["Cl", "4b", -0.0165, 0.2891, 0.7563], ["Cl", "4b", 0.2757, 0.3203, 0.1521]], "relaxed_in": "r²SCAN+rVV10", "starting_structure": "a calculated one from the Alexandria database"}, "values": {"sites": {"Na1": {"Vzz_1e21_V_per_m2": -1.64, "asymmetry": 0.17, "isotope": "23Na", "quadrupole_coupling_size_MHz": 4.12, "highest_NQR_line_MHz": 2.07}, "Na2": {"Vzz_1e21_V_per_m2": -1.4, "asymmetry": 0.48, "isotope": "23Na", "quadrupole_coupling_size_MHz": 3.52, "highest_NQR_line_MHz": 1.82}, "Te": {"Vzz_1e21_V_per_m2": -5.09, "asymmetry": 0.48}, "Cl1": {"Vzz_1e21_V_per_m2": -3.14, "asymmetry": 0.37, "Vzz_axis": "at 77° to its shortest bond (to Na)", "isotope": "35Cl", "quadrupole_coupling_size_MHz": 6.19, "highest_NQR_line_MHz": 3.17}, "Cl2": {"Vzz_1e21_V_per_m2": 21.2, "asymmetry": 0.02, "Vzz_axis": "towards a neighbouring Te", "isotope": "35Cl", "quadrupole_coupling_size_MHz": 41.9, "highest_NQR_line_MHz": 20.9}, "Cl3": {"Vzz_1e21_V_per_m2": 10.7, "asymmetry": 0.06, "Vzz_axis": "towards a neighbouring Te", "isotope": "35Cl", "quadrupole_coupling_size_MHz": 21.2, "highest_NQR_line_MHz": 10.6}, "Cl4": {"Vzz_1e21_V_per_m2": 12.7, "asymmetry": 0.17, "Vzz_axis": "towards a neighbouring Te", "isotope": "35Cl", "quadrupole_coupling_size_MHz": 25.0, "highest_NQR_line_MHz": 12.6}, "Cl5": {"Vzz_1e21_V_per_m2": 19.8, "asymmetry": 0.18, "Vzz_axis": "towards a neighbouring Te", "isotope": "35Cl", "quadrupole_coupling_size_MHz": 39.0, "highest_NQR_line_MHz": 19.6}}}, "ground_state": {"method": "r²SCAN+rVV10", "program": "dft", "energy_above_hull_meV_per_atom": 72, "magnetic_order": "none"}, "notes_on_the_results": {"notes": ["By Löwdin's projections, Cl2's p orbital along the axis of Vzz holds 1.53 electrons, and the two across it 1.93 each on average; Cl4's p orbital along the axis of Vzz holds 1.68 electrons, and the two across it 1.94 each on average; Cl5's p orbital along the axis of Vzz holds 1.57 electrons, and the two across it 1.94 each on average. These counts move charge from anions to cations, so they compare only between sites with like neighbours, and to about 0.03 electron. In our tests such counts followed large changes of a gradient, but not always those of about 10%.", "The remaining notes are on the crystal's structure and ground state.", "The crystal's relaxation moved far from the starting structure."]}, "run_times": {"this_property": ["r²SCAN+rVV10 single point with electric field gradients (11 atoms, 147 k-points): 14 s on 16 vCPUs (Intel Xeon).", "r²SCAN+rVV10 single point (11 atoms, 147 k-points): 23 s on 16 vCPUs (Intel Xeon).", "Together these used 9.9 vCPU-minutes."]}}